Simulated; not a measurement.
{"formula": "C12H18", "space_group": "P-1", "property": "relaxed structure and formation energy", "method": {"name": "r²SCAN+rVV10", "program": "dft", "known_error": "On molecular and organic crystals with hydrogen in our tests, none with a Hubbard U, it put 14 formation energies 0.1 eV per atom below their measured enthalpies, and made volumes 5% too small, on average. Its competing phases and elements may have used any of our builds. Put on one zero, their energies agreed within 0.13 meV per atom in nine of ten, but about one magnetic run in fifty ended in another state."}, "notes": ["The hull is built from a list of measured and predicted phases of these elements, in the same method. Most of those were relaxed by a learned potential and then loosely by DFT, which in a few left the potential's cell as it was.", "The formation energy leaves out zero-point energy, which matters with so much hydrogen.", "The cohesive energy is relative to free atoms, and not to free molecules.", "An organic compound can lie far above the hull and still keep, since its bonds change only over high barriers.", "A label such as C1 counts that element's sites, in the structure's order.", "The formation energy is relative to graphite and H₂ molecules.", "In a crystal of molecules, the gap in r²SCAN+rVV10 was typically 35 to 45% narrower than by G₀W₀ in our tests."], "values": {"formation_energy_eV_per_atom": -0.127, "energy_above_hull_meV_per_atom": 66, "cohesive_energy_eV_per_atom": 4.61, "band_gap_eV": 4.11, "gap_is_direct": false, "least_direct_gap_eV": 4.33, "density_g_per_cm3": 1.19, "volume_Å3_per_atom": 7.56, "magnetic_order": "none", "dimensions_of_bonding": 0, "is_polar": false, "nearest_neighbours_Å": {"C–H": 1.09, "C–C": 1.4}, "neighbours": {"C1, C2 and C4": "3 C at 1.40 to 1.51 Å", "C3, C5 and C6": "3 H at 1.09 to 1.10 Å and 1 C at 1.51 Å", "H1, H2, H3, H4, H5, H6, H7, H8 and H9": "1 C at 1.09 to 1.10 Å"}, "lowest_mixture_of_other_formulas": [{"formula": "CH4", "space_group": "I-43m", "share_of_atoms": 0.75, "formation_energy_eV_per_atom": -0.258, "structure_is_from": "the Materials Project"}, {"formula": "C", "share_of_atoms": 0.25}], "energy_above_that_mixture_meV_per_atom": 66}, "measured": ["Measured at 118 K: a = 5.246 Å, b = 6.196 Å, c = 7.982 Å, α = 103.86°, β = 98.60° and γ = 100.13° (Chem.Commun., 2015; COD 7117254). The relaxed volume is 6.6% smaller. In the measured cell, the relaxed fractional coordinates put every atom but H within 0.08 Å of its measured place, and every H within 0.26 Å. A measured place of H is often rough, above all where it was found with X-rays, which hardly see H and put it too near the atom that it is bonded to.", "Measured: volume 8.14 Å³/atom (123 K, diffraction).", "Measured: volume 7.44 Å³/atom (133 K, diffraction).", "Measured: volume 8.03 Å³/atom (132 K, diffraction)."], "structure": {"cell": {"a": 5.17, "b": 5.977, "c": 7.946, "alpha": 104.52, "beta": 100.06, "gamma": 101.01}, "sites": [["C", "2i", 0.0669, 0.118, 0.1841], ["C", "2i", 0.1201, 0.8156, 0.9326], ["C", "2i", 0.1518, 0.2557, 0.3798], ["C", "2i", 0.1816, 0.9296, 0.117], ["C", "2i", 0.2626, 0.6276, 0.8615], ["C", "2i", 0.3672, 0.8451, 0.242], ["H", "2i", 0.02, 0.1857, 0.4587], ["H", "2i", 0.1474, 0.4418, 0.3992], ["H", "2i", 0.1644, 0.4509, 0.8672], ["H", "2i", 0.271, 0.6114, 0.723], ["H", "2i", 0.3574, 0.2532, 0.4391], ["H", "2i", 0.324, 0.882, 0.3743], ["H", "2i", 0.3441, 0.6532, 0.1922], ["H", "2i", 0.4712, 0.6727, 0.9389], ["H", "2i", 0.4185, 0.0701, 0.7418]], "relaxed_in": "r²SCAN+rVV10", "before_relaxation": {"source": "a measured one from the Crystallography Open Database", "space_group": "P-1", "cell": {"a": 5.246, "b": 6.196, "c": 7.982, "alpha": 103.86, "beta": 98.6, "gamma": 100.13}, "sites": [["C", "2i", 0.0684, 0.1147, 0.1804], ["C", "2i", 0.115, 0.8177, 0.9331], ["C", "2i", 0.1492, 0.244, 0.3737], ["C", "2i", 0.1795, 0.9298, 0.1136], ["C", "2i", 0.2482, 0.6269, 0.8612], ["C", "2i", 0.3684, 0.8487, 0.2349], ["H", "2i", 0.016, 0.19, 0.4371], ["H", "2i", 0.1633, 0.4072, 0.3864], ["H", "2i", 0.1655, 0.4875, 0.8874], ["H", "2i", 0.2287, 0.6001, 0.7334], ["H", "2i", 0.3206, 0.2186, 0.4228], ["H", "2i", 0.3264, 0.8815, 0.3527], ["H", "2i", 0.3508, 0.6842, 0.1888], ["H", "2i", 0.4364, 0.6698, 0.9163], ["H", "2i", 0.4499, 0.0719, 0.7584]]}}, "notes_on_the_results": {"notes": ["DFT reaches this structure both by itself and after a learned potential has taken the relaxation's first steps. No distortion of lower symmetry was looked for, except any that an order of spins or orbitals brings, so the crystal may be unstable against one.", "Its volume ends 7% smaller than in the measured structure from which it began. The calculation leaves out thermal and zero-point expansion.", "The strongest bonds, judged by their lengths, form separate C₁₂H₁₈ groups, and the shortest contact between those is H–H at 2.37 Å. Between atoms other than H it is C–C at 3.46 Å.", "Another structure of this formula, in space group C2/m, made of separate C₄H₆ molecules, lies 186 meV per atom above the crystal.", "No moments survive from a start with parallel spins.", "The band gap is indirect, from Γ to the zone-boundary point k = (0, 0.5, −0.5). The least direct gap lies at the zone-boundary point k = (0.5, 0, 0). Here k is in the reciprocal axes of the conventional cell."]}, "run_times": {"relaxation_and_ground_state": ["The learned potential PET-MAD, first guess at the structure, which DFT may not use (30 atoms): 26 s on 4 vCPUs (AMD EPYC).", "r²SCAN+rVV10 single point, 2 runs (30 atoms, 45 k-points, spin-polarised): 5 to 7 s each on 16 vCPUs (AMD EPYC).", "r²SCAN+rVV10 relaxation, 5 runs (30 atoms): from 7 s (48 k-points, 2 steps) to 15 s (45 k-points, 12 steps) on 16 vCPUs (AMD EPYC), summing to 57 s.", "r²SCAN+rVV10 single point with band energies, 3 runs (30 atoms, 48 k-points): from 6 s (bands at 37 k-points) to 9 s (bands at 153 k-points) on 16 vCPUs (AMD EPYC), summing to 21 s.", "Together these used 26 vCPU-minutes."]}}